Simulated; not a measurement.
{"formula": "Sr2Sc2Bi2S", "space_group": "I4/mmm", "property": "a calculation that gave no result", "of": {"calculation": "magnetocrystalline anisotropy", "settings": {"functional": "r2SCAN", "self-consistent": false}}, "method": {"name": "magnetocrystalline anisotropy, for the crystal as relaxed in r²SCAN+rVV10", "program": "dft"}, "caution": "The crystal's structure or ground state is in some doubt; see the notes after the results.", "structure": {"cell": {"a": 4.893, "c": 17.079}, "sites": [["Sr", "4e", 0, 0, 0.1718], ["Sc", "4c", 0, 0.5, 0], ["Bi", "4e", 0, 0, 0.3745], ["S", "2a", 0, 0, 0]], "relaxed_in": "r²SCAN+rVV10", "starting_structure": "a calculated one from the Alexandria database"}, "ground_state": {"method": "r²SCAN+rVV10", "program": "dft", "energy_above_hull_meV_per_atom": 46, "magnetic_order": "ferromagnetic"}, "notes_on_the_results": {"notes": ["The anisotropy is not settled, since the spins' response to spin–orbit coupling could not be solved.", "The remaining notes are on the crystal's structure and ground state.", "DFT often gives a metal weak moments that the real one lacks, so this one's may not be real."]}, "run_times": {"this_calculation": ["r²SCAN single point with force-theorem magnetic anisotropy, stopped by an error (7 atoms, 243 k-points, spin-polarised): 24 s on 16 vCPUs (AMD EPYC)."]}}